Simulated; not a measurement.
{"series": "on bare Ru(0001): MCl₃ dissociates at its bond to Cl", "what_changes": "the central atom M", "about": "These values are gathered from the members' own records, and the series may have further members that aren't given here. A pair of members is compared in the methods that have both. The methods disagree on it if two put it in opposite orders, each by more than any stated margin, and it's otherwise too close to tell if one is within that margin. Signs are counted likewise. A percentage is null where the mean size is within the margin. Agreement between methods doesn't show that they're right.", "quantities": [{"quantity": "the barrier from the lowest earlier minimum on the surface to the saddle, in eV", "methods_and_checks": ["Plane-wave PAW DFT on slabs in the DFT code, with no zero-point terms. A learned potential proposed the structures, r²SCAN+rVV10 converged them, and any other method is a single point on those. This sort of step missed our check against measurements. Against 10 barriers from the gas to the dissociation of H₂, CH₄ and NH₃ on elemental metals, derived from experiments, r²SCAN+rVV10 was off by 0.34 eV on average (55% of their mean size), and too low in 9. Of 24 differences over 0.3 eV between those cases, r²SCAN+rVV10 had the right sign in 24, and was off by 0.26 eV (35%) on average. Most of the references are for a rigid face, where ours relaxes. That of H₂ on Ru is on the way in from the gas, where ours is a later saddle. No precursor was checked. RPBE has no dispersion term, so can put a state that dispersion binds, as it does a large adsorbed molecule, far too high. The methods' agreement is therefore also counted without it."], "members": [{"member": "Al (monomer)", "note": "Its own record lists a doubt.", "r²SCAN+rVV10": 0.03, "rev-vdW-DF2": 0.04, "RPBE": 0.07}, {"member": "B", "r²SCAN+rVV10": 0.02, "rev-vdW-DF2": 0.03, "RPBE": 0.04}], "agreement": {"margin": 0.03, "all methods but RPBE": {"on_each_member's_sign": {"agree": 0, "disagree": 0, "too_close_to_tell": 2}, "on_each_pair's_order": {"agree": 0, "disagree": 0, "too_close_to_tell": 1}}, "all methods": {"on_each_member's_sign": {"agree": 0, "disagree": 0, "too_close_to_tell": 2}, "on_each_pair's_order": {"agree": 0, "disagree": 0, "too_close_to_tell": 1}}, "rev-vdW-DF2 against r²SCAN+rVV10": {"on_each_member's_sign": {"agree": 0, "disagree": 0, "too_close_to_tell": 2}, "on_each_pair's_order": {"agree": 0, "disagree": 0, "too_close_to_tell": 1}, "mean_difference": 0.01, "mean_absolute_difference_as_percent_of_the_mean_size": null, "mean_absolute_difference_in_changes_between_members_as_percent_of_their_mean_size": null}, "RPBE against r²SCAN+rVV10": {"on_each_member's_sign": {"agree": 0, "disagree": 0, "too_close_to_tell": 2}, "on_each_pair's_order": {"agree": 0, "disagree": 0, "too_close_to_tell": 1}, "mean_difference": 0.03, "mean_absolute_difference_as_percent_of_the_mean_size": null, "mean_absolute_difference_in_changes_between_members_as_percent_of_their_mean_size": null}}}, {"quantity": "the largest rise on the whole way from the reactants to the products, any desorption included, in eV", "methods_and_checks": ["Plane-wave PAW DFT on slabs in the DFT code, with no zero-point terms. A learned potential proposed the structures, r²SCAN+rVV10 converged them, and any other method is a single point on those. This sort of step missed our check against measurements. Against 10 barriers from the gas to the dissociation of H₂, CH₄ and NH₃ on elemental metals, derived from experiments, r²SCAN+rVV10 was off by 0.34 eV on average (55% of their mean size), and too low in 9. Of 24 differences over 0.3 eV between those cases, r²SCAN+rVV10 had the right sign in 24, and was off by 0.26 eV (35%) on average. Most of the references are for a rigid face, where ours relaxes. That of H₂ on Ru is on the way in from the gas, where ours is a later saddle. No precursor was checked. RPBE has no dispersion term, so can put a state that dispersion binds, as it does a large adsorbed molecule, far too high. The methods' agreement is therefore also counted without it."], "members": [{"member": "Al (monomer)", "note": "Its own record lists a doubt.", "r²SCAN+rVV10": 0.03, "rev-vdW-DF2": 0.04, "RPBE": 0.07}, {"member": "B", "r²SCAN+rVV10": 0.02, "rev-vdW-DF2": 0.03, "RPBE": 0.04}], "agreement": {"margin": 0.03, "all methods but RPBE": {"on_each_member's_sign": {"agree": 0, "disagree": 0, "too_close_to_tell": 2}, "on_each_pair's_order": {"agree": 0, "disagree": 0, "too_close_to_tell": 1}}, "all methods": {"on_each_member's_sign": {"agree": 0, "disagree": 0, "too_close_to_tell": 2}, "on_each_pair's_order": {"agree": 0, "disagree": 0, "too_close_to_tell": 1}}, "rev-vdW-DF2 against r²SCAN+rVV10": {"on_each_member's_sign": {"agree": 0, "disagree": 0, "too_close_to_tell": 2}, "on_each_pair's_order": {"agree": 0, "disagree": 0, "too_close_to_tell": 1}, "mean_difference": 0.01, "mean_absolute_difference_as_percent_of_the_mean_size": null, "mean_absolute_difference_in_changes_between_members_as_percent_of_their_mean_size": null}, "RPBE against r²SCAN+rVV10": {"on_each_member's_sign": {"agree": 0, "disagree": 0, "too_close_to_tell": 2}, "on_each_pair's_order": {"agree": 0, "disagree": 0, "too_close_to_tell": 1}, "mean_difference": 0.03, "mean_absolute_difference_as_percent_of_the_mean_size": null, "mean_absolute_difference_in_changes_between_members_as_percent_of_their_mean_size": null}}}, {"quantity": "the saddle's energy from the gas, in eV", "methods_and_checks": ["Plane-wave PAW DFT on slabs in the DFT code, with no zero-point terms. A learned potential proposed the structures, r²SCAN+rVV10 converged them, and any other method is a single point on those. This sort of step missed our check against measurements. Against 10 barriers from the gas to the dissociation of H₂, CH₄ and NH₃ on elemental metals, derived from experiments, r²SCAN+rVV10 was off by 0.34 eV on average (55% of their mean size), and too low in 9. Of 24 differences over 0.3 eV between those cases, r²SCAN+rVV10 had the right sign in 24, and was off by 0.26 eV (35%) on average. Most of the references are for a rigid face, where ours relaxes. That of H₂ on Ru is on the way in from the gas, where ours is a later saddle. No precursor was checked. RPBE has no dispersion term, so can put a state that dispersion binds, as it does a large adsorbed molecule, far too high. The methods' agreement is therefore also counted without it."], "members": [{"member": "Al (monomer)", "note": "Its own record lists a doubt.", "r²SCAN+rVV10": -2.6, "rev-vdW-DF2": -2.24, "RPBE": -1.03}, {"member": "B", "r²SCAN+rVV10": -1.94, "rev-vdW-DF2": -1.56, "RPBE": -0.19}], "agreement": {"margin": 0.03, "all methods but RPBE": {"on_each_member's_sign": {"agree": 2, "disagree": 0}, "on_each_pair's_order": {"agree": 1, "disagree": 0}}, "all methods": {"on_each_member's_sign": {"agree": 2, "disagree": 0}, "on_each_pair's_order": {"agree": 1, "disagree": 0}}, "rev-vdW-DF2 against r²SCAN+rVV10": {"on_each_member's_sign": {"agree": 2, "disagree": 0}, "on_each_pair's_order": {"agree": 1, "disagree": 0}, "mean_difference": 0.37, "mean_absolute_difference_as_percent_of_the_mean_size": 16.3, "mean_absolute_difference_in_changes_between_members_as_percent_of_their_mean_size": 3.0}, "RPBE against r²SCAN+rVV10": {"on_each_member's_sign": {"agree": 2, "disagree": 0}, "on_each_pair's_order": {"agree": 1, "disagree": 0}, "mean_difference": 1.66, "mean_absolute_difference_as_percent_of_the_mean_size": 73.1, "mean_absolute_difference_in_changes_between_members_as_percent_of_their_mean_size": 27.3}}}, {"quantity": "the adsorption energy, in eV", "methods_and_checks": ["Plane-wave PAW DFT on slabs in the DFT code, with no zero-point terms. A learned potential proposed the structures, r²SCAN+rVV10 converged them, and any other method is a single point on those. This sort of step missed our check against measurements. Against 10 barriers from the gas to the dissociation of H₂, CH₄ and NH₃ on elemental metals, derived from experiments, r²SCAN+rVV10 was off by 0.34 eV on average (55% of their mean size), and too low in 9. Of 24 differences over 0.3 eV between those cases, r²SCAN+rVV10 had the right sign in 24, and was off by 0.26 eV (35%) on average. Most of the references are for a rigid face, where ours relaxes. That of H₂ on Ru is on the way in from the gas, where ours is a later saddle. No precursor was checked. RPBE has no dispersion term, so can put a state that dispersion binds, as it does a large adsorbed molecule, far too high. The methods' agreement is therefore also counted without it."], "members": [{"member": "Al (monomer)", "note": "Its own record lists a doubt.", "r²SCAN+rVV10": -2.63, "rev-vdW-DF2": -2.28, "RPBE": -1.1}, {"member": "B", "r²SCAN+rVV10": -1.97, "rev-vdW-DF2": -1.59, "RPBE": -0.23}], "agreement": {"margin": 0.03, "all methods but RPBE": {"on_each_member's_sign": {"agree": 2, "disagree": 0}, "on_each_pair's_order": {"agree": 1, "disagree": 0}}, "all methods": {"on_each_member's_sign": {"agree": 2, "disagree": 0}, "on_each_pair's_order": {"agree": 1, "disagree": 0}}, "rev-vdW-DF2 against r²SCAN+rVV10": {"on_each_member's_sign": {"agree": 2, "disagree": 0}, "on_each_pair's_order": {"agree": 1, "disagree": 0}, "mean_difference": 0.365, "mean_absolute_difference_as_percent_of_the_mean_size": 15.9, "mean_absolute_difference_in_changes_between_members_as_percent_of_their_mean_size": 4.5}, "RPBE against r²SCAN+rVV10": {"on_each_member's_sign": {"agree": 2, "disagree": 0}, "on_each_pair's_order": {"agree": 1, "disagree": 0}, "mean_difference": 1.63, "mean_absolute_difference_as_percent_of_the_mean_size": 71.1, "mean_absolute_difference_in_changes_between_members_as_percent_of_their_mean_size": 31.8}}}, {"quantity": "the reaction energy, in eV", "methods_and_checks": ["Plane-wave PAW DFT on slabs in the DFT code, with no zero-point terms. A learned potential proposed the structures, r²SCAN+rVV10 converged them, and any other method is a single point on those. This sort of step missed our check against measurements. Against 10 barriers from the gas to the dissociation of H₂, CH₄ and NH₃ on elemental metals, derived from experiments, r²SCAN+rVV10 was off by 0.34 eV on average (55% of their mean size), and too low in 9. Of 24 differences over 0.3 eV between those cases, r²SCAN+rVV10 had the right sign in 24, and was off by 0.26 eV (35%) on average. Most of the references are for a rigid face, where ours relaxes. That of H₂ on Ru is on the way in from the gas, where ours is a later saddle. No precursor was checked. RPBE has no dispersion term, so can put a state that dispersion binds, as it does a large adsorbed molecule, far too high. The methods' agreement is therefore also counted without it."], "members": [{"member": "Al (monomer)", "note": "Its own record lists a doubt.", "r²SCAN+rVV10": -2.97, "rev-vdW-DF2": -2.64, "RPBE": -1.35}, {"member": "B", "r²SCAN+rVV10": -2.92, "rev-vdW-DF2": -2.47, "RPBE": -1.01}], "agreement": {"margin": 0.03, "all methods but RPBE": {"on_each_member's_sign": {"agree": 2, "disagree": 0}, "on_each_pair's_order": {"agree": 1, "disagree": 0}}, "all methods": {"on_each_member's_sign": {"agree": 2, "disagree": 0}, "on_each_pair's_order": {"agree": 1, "disagree": 0}}, "rev-vdW-DF2 against r²SCAN+rVV10": {"on_each_member's_sign": {"agree": 2, "disagree": 0}, "on_each_pair's_order": {"agree": 1, "disagree": 0}, "mean_difference": 0.39, "mean_absolute_difference_as_percent_of_the_mean_size": 13.2, "mean_absolute_difference_in_changes_between_members_as_percent_of_their_mean_size": 240.0}, "RPBE against r²SCAN+rVV10": {"on_each_member's_sign": {"agree": 2, "disagree": 0}, "on_each_pair's_order": {"agree": 1, "disagree": 0}, "mean_difference": 1.77, "mean_absolute_difference_as_percent_of_the_mean_size": 59.9, "mean_absolute_difference_in_changes_between_members_as_percent_of_their_mean_size": 580.0}}}]}